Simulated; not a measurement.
{"formula": "RhBiP", "space_group": "P2_1/c", "property": "band gap", "method": {"name": "HSE06, without phonons or spin–orbit coupling, but for the values that name the coupling", "program": "dft", "known_error": "In our tests on 13 compounds of Ru, Rh or Os without moments, to which it gave under 2.3 eV, HSE06's gap was always wider than the measured one, by 0.35 eV on average."}, "notes": ["HSE06's band edges were sought on its k-mesh, at points where the ground state's bands lie at or near their edges, and where its own levels pointed to a narrower gap. So a place that symmetry doesn't fix is usually taken from those bands, and is only rough.", "The change that spin–orbit coupling makes to the gap is from HSE06 made self-consistent with it.", "Coordinates of k are in the reciprocal axes of the conventional cell."], "caution": "Some of these results are doubtful; see the notes after them.", "structure": {"cell": {"a": 6.404, "b": 6.317, "c": 6.385, "beta": 113.6}, "sites": [["Rh", "4e", 0.1954, 0.0237, 0.2012], ["Bi", "4e", 0.3431, 0.6247, 0.145], ["P", "4e", 0.1441, 0.1407, 0.8348]], "relaxed_in": "r²SCAN", "starting_structure": "a calculated one from the Open Quantum Materials Database"}, "values": {"band_gap_eV": 0.06, "gap_type": "indirect", "valence_top_at": "near k = (0.42, 0, −0.34)", "conduction_bottom_at": "near k = (0.6, 0.45, −0.4)", "least_direct_gap_eV": 0.2, "least_direct_gap_at": "near k = (0.6, 0.46, −0.39)", "band_gap_with_spin_orbit_eV": 0.13, "least_direct_gap_with_spin_orbit_eV": 0.16}, "ground_state": {"method": "r²SCAN", "program": "dft", "energy_above_hull_meV_per_atom": 60, "band_gap_eV": 0.0, "band_gap_with_spin_orbit_eV": 0.0, "magnetic_order": "none"}, "notes_on_the_results": {"notes": ["In so narrow a gap the coupling may have inverted the bands, which this calculation doesn't check.", "The remaining notes are on the crystal's structure and ground state.", "The ground state's bands, in r²SCAN, touch or overlap only slightly, and that functional can close a real gap."]}, "run_times": {"this_property": ["HSE06 single point with band energies, 13 runs (12 atoms): from 29 s (40 k-points, bands at 15 k-points) to 85 s (72 k-points, bands at 15 k-points) on 16 vCPUs (Intel Xeon), summing to 11 min.", "HSE06+SOC single point with band energies, 5 runs (12 atoms, 40 k-points): from 3.2 min (bands at 3 k-points) to 4.2 min (bands at 15 k-points) on 32 vCPUs (Intel Xeon), summing to 18 min.", "Together these used 12 vCPU-hours."]}}